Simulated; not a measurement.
{"formula": "La6PaO12", "space_group": "R-3", "property": "relaxed structure and formation energy", "method": {"name": "r²SCAN", "program": "dft", "known_error": "On compounds of Pa to Cm in our tests, with or without rVV10, it missed over 50 measured formation enthalpies by 0.07 to 0.08 eV per atom and 147 volumes by 2.2% on average. Its competing phases and elements may have used any of our builds. Put on one zero, their energies agreed within 0.13 meV per atom in nine of ten, but about one magnetic run in fifty ended in another state."}, "notes": ["A learned potential took the relaxation's first steps, and DFT finished it. No distortion of lower symmetry was looked for, except any that an order of spins or orbitals brings, so the crystal may be unstable against one.", "The values with spin–orbit coupling rest on a further run, with no atom moved and the spins started along c. All the others leave it out. With Pa to Cm we haven't tested the coupling's effect on the formation energy against measurement, and it can differ much between functionals and between programs.", "The hull is built from a list of measured and predicted phases of these elements, in the same method. Most of those were relaxed by a learned potential and then loosely by DFT, which in a few left the potential's cell as it was.", "In our tests the cohesive energies of Th to Cm missed by up to 1 eV per atom.", "The states at the Fermi level are averaged over about 0.1 eV.", "A label such as O1 counts that element's sites, in the structure's order.", "The formation energy is relative to double hcp La, tetragonal Pa and O₂ molecules.", "Our list of phases has no other structure of this formula, so none was compared.", "Few compounds of Pa have been made, so a missing competing phase is likelier than usual.", "Protactinium has no stable isotope, so this crystal is radioactive.", "Without a U, r²SCAN can turn an insulating oxide or halide with moments into a metal.", "r²SCAN can give a metal moments that are too large, or that the real one lacks, and can choose the wrong order."], "structure": {"cell": {"a": 10.545, "c": 9.957}, "sites": [["La", "18f", 0.0482, 0.2572, 0.6513], ["Pa", "3a", 0, 0, 0], ["O", "18f", 0.0368, 0.2245, 0.4009], ["O", "18f", 0.0398, 0.1984, 0.8938]], "relaxed_in": "r²SCAN", "before_relaxation": {"source": "a calculated one from the Alexandria database", "space_group": "R-3", "cell": {"a": 10.57, "c": 9.99}, "sites": [["La", "18f", 0.0469, 0.2564, 0.6504], ["Pa", "3a", 0, 0, 0], ["O", "18f", 0.0359, 0.2243, 0.4012], ["O", "18f", 0.039, 0.1978, 0.8932]]}}, "values": {"formation_energy_eV_per_atom": -3.667, "energy_above_hull_meV_per_atom": 27, "cohesive_energy_eV_per_atom": 7.04, "band_gap_eV": 0.0, "states_at_fermi_level_per_eV_per_atom": 0.53, "unenhanced_sommerfeld_coefficient_mJ_per_K2_per_mol_of_atoms": 1.26, "density_g_per_cm3": 6.53, "volume_Å3_per_atom": 16.82, "magnetic_order": "ferromagnetic", "kind_of_order_is_decided_in_this_method": true, "net_moment_μB_per_formula_unit": 1.0, "formation_energy_with_spin_orbit_eV_per_atom": -3.675, "band_gap_with_spin_orbit_eV": 0.0, "states_at_fermi_level_with_spin_orbit_per_eV_per_atom": 0.61, "dimensions_of_bonding": 3, "is_polar": false, "nearest_neighbours_Å": {"Pa–O": 2.19, "La–O": 2.37}, "neighbours": {"La": "7 O at 2.37 to 2.71 Å", "Pa": "6 O at 2.19 Å [PaO₆ octahedron, angles 81 to 99°]", "O1": "4 La at 2.37 to 2.51 Å", "O2": "1 Pa at 2.19 Å and 3 La (1 at 2.48, 1 at 2.50 and 1 at 2.71 Å)"}, "shortest_distances_of_other_pairs_Å": {"La–Pa": 3.84, "La–La": 3.85}, "lowest_mixture_of_other_formulas": [{"formula": "La2O3", "space_group": "P-3m1", "share_of_atoms": 0.526, "formation_energy_eV_per_atom": -3.683, "structure_is_from": "the Materials Project"}, {"formula": "LaPaO4", "space_group": "R-3m", "share_of_atoms": 0.316, "formation_energy_eV_per_atom": -3.987, "structure_is_by_analogy": true}, {"formula": "La2O2(O2)", "space_group": "C2/m", "share_of_atoms": 0.158, "formation_energy_eV_per_atom": -3.141, "structure_is_by_analogy": true}], "energy_above_that_mixture_meV_per_atom": 27}, "notes_on_the_results": {"notes": ["Through its 7 O, La shares edges with 8 La and 1 Pa, and corners with 2 La and 1 Pa. Through its 6 O, Pa shares edges with 6 La, and corners with 6 La.", "The relaxed crystal is itself among the listed phases, one built by analogy with a form of La₆UO₁₂.", "Its Fermi level lies less than 0.1 eV below a gap of about 3.7 eV, with 1 hole between them for every 19 atoms.", "Spin–orbit coupling takes its largest spin moment from 0.15 to 0.08 μB."]}, "run_times": {"relaxation_and_ground_state": ["The learned potential PET-MAD, first guess at the structure, which DFT may not use (19 atoms): 17 s on 4 vCPUs (Intel Xeon).", "r²SCAN single point, 2 runs (19 atoms): 21 s (54 k-points, spin-polarised) and 22 s (100 k-points, light settings) on 4 vCPUs (Intel Xeon).", "r²SCAN single point, 8 runs: from 10 s (19 atoms, 7×7×7 k-mesh) to 78 s (19 atoms, 100 k-points, spin-polarised, light settings) on 16 vCPUs, summing to 4.0 min.", "r²SCAN relaxation, 2 runs (19 atoms): 16 s (144 k-points, spin-polarised, 7 steps) and 21 s (128 k-points, 5 steps) on 16 vCPUs.", "r²SCAN single point with band energies, 2 runs (19 atoms, 7×7×7 k-mesh, spin-polarised): 39 s (bands at 25 k-points) and 55 s (bands at 138 k-points) on 16 vCPUs (Intel Xeon).", "r²SCAN single point with density of states (19 atoms, 81 k-points, 648-point k-mesh for the density of states, spin-polarised): 37 s on 16 vCPUs (Intel Xeon).", "r²SCAN+SOC single point with density of states (19 atoms, 81 k-points, 648-point k-mesh for the density of states): 78 s on 16 vCPUs (Intel Xeon).", "Together these used 2.2 vCPU-hours."]}}